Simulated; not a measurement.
{"formula": "Y2ZnAl2", "space_group": "P4/mbm", "property": "relaxed structure and formation energy", "method": {"name": "r²SCAN", "program": "dft", "known_error": "On alloys and other crystals with few anions or none in our tests, it missed measured formation enthalpies by 0.05 eV per atom and volumes by 1.5% on average. Its competing phases and elements may have used any of our builds. Put on one zero, their energies agreed within 0.13 meV per atom in nine of ten, but about one magnetic run in fifty ended in another state."}, "notes": ["A learned potential took the relaxation's first steps, and DFT finished it. No distortion of lower symmetry was looked for, except any that an order of spins or orbitals brings, so the crystal may be unstable against one.", "The hull is built from a list of measured and predicted phases of these elements, in the same method. Most of those were relaxed by a learned potential and then loosely by DFT, which in a few left the potential's cell as it was.", "In our tests the cohesive energies of 22 transition metals missed by 0.4 eV per atom on average, and a compound carries its elements' errors in proportion.", "The states at the Fermi level are averaged over about 0.1 eV.", "The formation energy is relative to hcp Y (ferromagnetic in r²SCAN, unlike the real metal; the moments lower that metal by about 40 meV per Y atom), hcp Zn and fcc Al."], "values": {"formation_energy_eV_per_atom": -0.437, "energy_above_hull_meV_per_atom": 68, "cohesive_energy_eV_per_atom": 3.82, "band_gap_eV": 0.0, "states_at_fermi_level_per_eV_per_atom": 0.37, "unenhanced_sommerfeld_coefficient_mJ_per_K2_per_mol_of_atoms": 0.86, "density_g_per_cm3": 4.44, "volume_Å3_per_atom": 22.24, "magnetic_order": "none", "dimensions_of_bonding": 3, "is_polar": false, "nearest_neighbours_Å": {"Al–Al": 2.65, "Zn–Al": 2.67, "Y–Al": 3.02}, "neighbours": {"Y": "6 Al (2 at 3.02 and 4 at 3.16 Å), 5 Y (1 at 3.30 and 4 at 3.61 Å) and 4 Zn at 3.47 Å", "Zn": "4 Al at 2.67 Å and 8 Y at 3.47 Å [cuboctahedron]", "Al": "1 Al at 2.65 Å, 2 Zn at 2.67 Å and 6 Y (2 at 3.02 and 4 at 3.16 Å)"}, "lowest_mixture_of_other_formulas": [{"formula": "YAl2", "space_group": "Fd-3m", "share_of_atoms": 0.6, "formation_energy_eV_per_atom": -0.581, "structure_is_from": "the Materials Project"}, {"formula": "YZn", "space_group": "Pm-3m", "share_of_atoms": 0.4, "formation_energy_eV_per_atom": -0.385, "structure_is_from": "the Materials Project"}], "energy_above_that_mixture_meV_per_atom": 66}, "structure": {"cell": {"a": 6.873, "c": 4.708}, "sites": [["Y", "4g", 0.1699, 0.6699, 0], ["Zn", "2b", 0, 0, 0.5], ["Al", "4h", 0.3639, 0.8639, 0.5]], "relaxed_in": "r²SCAN", "before_relaxation": {"source": "a calculated one from the Alexandria database", "space_group": "P4/mbm", "cell": {"a": 6.911, "c": 4.707}, "sites": [["Y", "4g", 0.1701, 0.6701, 0], ["Zn", "2b", 0, 0, 0.5], ["Al", "4h", 0.3645, 0.8645, 0.5]]}}, "notes_on_the_results": {"notes": ["The crystal lies 68 meV per atom above another structure of this formula, one from Alexandria in space group C2/m. That structure has a formation energy of −0.505 eV per atom and 22.3 Å³ per atom, and is listed with 10 atoms in its primitive cell. On its own mesh of k-points, that structure's gap is zero in r²SCAN.", "No lower state came from starting with parallel spins."]}, "run_times": {"relaxation_and_ground_state": ["The learned potential PET-MAD, first guess at the structure, which DFT may not use (10 atoms): 12 s on 4 vCPUs (AMD EPYC).", "r²SCAN single point, 5 runs (10 atoms): from 7 s (144 k-points, light settings) to 23 s (144 k-points, spin-polarised, light settings) on 4 vCPUs (Intel Xeon), summing to 81 s.", "r²SCAN relaxation (10 atoms, 160 k-points, 5 steps): 22 s on 4 vCPUs (Intel Xeon).", "r²SCAN relaxation (10 atoms, 384 k-points, 4 steps): 10 s on 16 vCPUs (AMD EPYC).", "r²SCAN single point with band energies (10 atoms, 192 k-points, bands at 118 k-points): 6 s on 16 vCPUs (AMD EPYC).", "Together these used 12 vCPU-minutes."]}}